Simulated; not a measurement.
{"formula": "SnS", "space_group": "P2_12_12_1", "property": "phonon spectrum", "method": {"name": "harmonic phonons by finite displacements in r²SCAN+rVV10", "program": "The DFT code for the forces and phonopy 4.13 for the interpolation, with our own scripts for the force constants and sums", "known_error": "In our tests of r²SCAN on insulators without moments, the highest optical frequency at Γ, without any longitudinal shift, was typically 1.3% from the measured one (91 crystals) and the entropy at 298 K 1.2% (62), with nine in ten within about 6 and 4%, but one soft polar mode was 30% too low."}, "notes": ["The force constants are from frozen waves at 8 distinct wavevectors, on a superlattice that is at least 11 Å across.", "The LO–TO splitting is from Born charges and ε∞ found by perturbation theory with r²SCAN.", "The optical frequencies at Γ are without the shift of the longitudinal modes.", "The sums over the modes are given whether or not the crystal survives to each temperature, and leave out anharmonicity and thermal expansion.", "An instability between the calculated wavevectors could be missed, as could a weak one to a uniform strain.", "The Debye temperature is that of a Debye spectrum with the same mean frequency, and can lie far from the usual one, which rests on the sound waves.", "The dispersion's lines are in the reciprocal axes of the conventional cell, and run from Γ up to the wave that doubles the primitive cell. A point with * is interpolated, which is least sure for the lowest branches, and can make a real mode imaginary. At ζ = 0 the longitudinal modes have their shift for that direction.", "Wavevectors q are in the reciprocal axes of the conventional cell.", "The values leave out spin–orbit coupling.", "The remaining notes are on the crystal's structure and ground state.", "The gap in r²SCAN+rVV10 is typically 20 to 30% too narrow, by our tests."], "values": {"has_imaginary_modes": false, "highest_frequency_cm-1": 300, "optical_frequencies_at_gamma_cm-1": [44, 46, 48, 55, 59, 63, 63, 66, 66, 68, 75, 80, 82, 85, 85, 88, 90, 93, 99, 104, 111, 169, 171, 181, 184, 184, 185, 189, 205, 207, 208, 223, 224, 228, 237, 240, 243, 244, 246, 254, 256, 257, 265, 274, 283], "highest_longitudinal_frequency_at_gamma_cm-1": 300, "frequencies_at_zone_boundary_cm-1": {"q = (0, 0, 1/2)": [25, 25, 27, 27, 44, 44, 60, 60, 63, 63, 70, 70, 72, 72, 78, 78, 82, 82, 92, 92, 100, 100, 105, 105, 181, 181, 186, 186, 197, 197, 208, 208, 211, 211, 224, 224, 232, 232, 243, 243, 246, 246, 259, 259, 271, 271, 284, 284], "q = (1/2, 0, 0)": [29, 29, 44, 44, 50, 50, 59, 59, 60, 60, 71, 71, 72, 72, 82, 82, 90, 90, 98, 98, 106, 106, 113, 113, 170, 170, 180, 180, 190, 190, 203, 203, 215, 215, 228, 228, 233, 233, 247, 247, 263, 263, 268, 268, 276, 276, 298, 298], "q = (0, 1/2, 1/2)": [30, 30, 40, 40, 54, 54, 56, 56, 62, 62, 66, 66, 72, 72, 74, 74, 91, 91, 95, 95, 104, 104, 107, 107, 182, 182, 187, 187, 194, 194, 205, 205, 212, 212, 214, 214, 224, 224, 235, 235, 258, 258, 267, 267, 273, 273, 291, 291], "q = (0, 1/2, 0)": [30, 30, 43, 43, 48, 48, 57, 57, 63, 63, 68, 68, 70, 70, 80, 80, 86, 86, 96, 96, 104, 104, 110, 110, 175, 175, 180, 180, 191, 191, 203, 203, 214, 214, 218, 218, 223, 223, 235, 235, 256, 256, 266, 266, 274, 274, 292, 292], "q = (1/2, 0, 1/2)": [32, 32, 46, 46, 51, 51, 55, 55, 60, 60, 64, 64, 79, 79, 81, 81, 94, 94, 102, 102, 106, 106, 109, 109, 184, 184, 185, 185, 197, 197, 204, 204, 210, 210, 228, 228, 236, 236, 243, 243, 264, 264, 265, 265, 279, 279, 298, 298], "q = (1/2, 1/2, 0)": [48, 48, 48, 48, 55, 55, 57, 57, 61, 61, 62, 62, 70, 70, 80, 80, 101, 101, 105, 105, 115, 115, 115, 115, 175, 175, 176, 176, 205, 205, 207, 207, 221, 221, 225, 225, 232, 232, 236, 236, 272, 272, 272, 272, 288, 288, 292, 292], "q = (1/2, 1/2, 1/2)": [48, 48, 48, 48, 56, 56, 56, 56, 62, 62, 62, 62, 73, 73, 73, 73, 106, 106, 106, 106, 112, 112, 112, 112, 186, 186, 186, 186, 200, 200, 200, 200, 225, 225, 225, 225, 233, 233, 233, 233, 273, 273, 273, 273, 290, 290, 290, 290]}, "dispersion_cm-1": {"(ζ, 0, 0)": {"ζ = 0": [0, 0, 0, 44, 46, 48, 55, 59, 63, 63, 66, 66, 69, 75, 80, 82, 85, 86, 88, 90, 93, 99, 104, 113, 169, 171, 181, 183, 184, 189, 196, 205, 208, 215, 223, 228, 237, 240, 242, 243, 246, 254, 256, 257, 265, 268, 274, 300], "ζ = 1/4*": [14, 25, 38, 43, 48, 49, 53, 59, 62, 63, 66, 66, 70, 76, 81, 82, 84, 89, 91, 97, 104, 105, 108, 110, 170, 171, 181, 181, 188, 189, 202, 206, 210, 218, 219, 230, 234, 240, 242, 248, 255, 256, 259, 262, 270, 274, 286, 300], "ζ = 1/2": [29, 29, 44, 44, 50, 50, 59, 59, 60, 60, 71, 71, 72, 72, 82, 82, 90, 90, 98, 98, 106, 106, 113, 113, 170, 170, 180, 180, 190, 190, 203, 203, 215, 215, 228, 228, 233, 233, 247, 247, 263, 263, 268, 268, 276, 276, 298, 298]}, "(0, ζ, 0)": {"ζ = 0": [0, 0, 0, 44, 46, 48, 55, 59, 63, 63, 66, 66, 68, 75, 80, 82, 85, 85, 88, 90, 93, 100, 106, 111, 169, 171, 181, 184, 185, 189, 193, 205, 207, 209, 223, 224, 230, 240, 243, 244, 246, 254, 257, 257, 265, 269, 283, 293], "ζ = 1/4*": [13, 25, 38, 42, 49, 51, 52, 58, 60, 65, 67, 69, 70, 72, 75, 81, 85, 89, 91, 91, 97, 105, 106, 110, 173, 176, 179, 180, 189, 189, 197, 205, 206, 214, 220, 224, 225, 233, 236, 240, 251, 255, 262, 266, 269, 271, 284, 294], "ζ = 1/2": [30, 30, 43, 43, 48, 48, 57, 57, 63, 63, 68, 68, 70, 70, 80, 80, 86, 86, 96, 96, 104, 104, 110, 110, 175, 175, 180, 180, 191, 191, 203, 203, 214, 214, 218, 218, 223, 223, 235, 235, 256, 256, 266, 266, 274, 274, 292, 292]}, "(0, 0, ζ)": {"ζ = 0": [0, 0, 0, 44, 46, 49, 56, 59, 63, 63, 66, 66, 68, 75, 80, 82, 85, 85, 90, 93, 93, 99, 104, 111, 169, 181, 182, 183, 185, 189, 205, 207, 208, 221, 224, 224, 228, 237, 243, 244, 246, 254, 256, 257, 265, 274, 283, 285], "ζ = 1/4*": [13, 14, 19, 38, 40, 56, 57, 58, 61, 65, 66, 67, 71, 75, 78, 79, 84, 86, 89, 94, 96, 100, 103, 109, 177, 182, 182, 186, 189, 192, 203, 206, 210, 222, 222, 225, 226, 236, 243, 243, 246, 249, 257, 259, 267, 274, 283, 284], "ζ = 1/2": [25, 25, 27, 27, 44, 44, 60, 60, 63, 63, 70, 70, 72, 72, 78, 78, 82, 82, 92, 92, 100, 100, 105, 105, 181, 181, 186, 186, 197, 197, 208, 208, 211, 211, 224, 224, 232, 232, 243, 243, 246, 246, 259, 259, 271, 271, 284, 284]}}, "density_of_states": {"bin_width_cm-1": 20, "percent_of_modes": [0, 4, 13, 15, 8, 10, 0, 0, 3, 9, 9, 10, 5, 9, 5]}, "mean_frequency_cm-1": 151, "mean_frequency_by_element_cm-1": {"Sn": 93, "S": 209}, "debye_temperature_of_the_mean_frequency_K": 290, "widest_gap_cm-1": 53, "branch_groups": [{"branches": 24, "range_cm-1": [0, 116], "kinetic_energy_percent": {"Sn": 85, "S": 15}}, {"branches": 24, "range_cm-1": [169, 300], "kinetic_energy_percent": {"S": 85, "Sn": 15}}], "zero_point_energy_meV_per_atom": 28.1, "vibrational_free_energy_meV_per_atom": {"50 K": 27, "100 K": 21, "200 K": -3, "298 K": -38, "600 K": -187, "1000 K": -446}, "vibrational_entropy_J_per_K_mol_atoms": {"50 K": 6.6, "100 K": 15.7, "200 K": 29.4, "298 K": 38.5, "600 K": 55.4, "1000 K": 68.1}, "isochoric_heat_capacity_J_per_K_mol_atoms": {"50 K": 9.7, "100 K": 16.8, "200 K": 22.1, "298 K": 23.6, "600 K": 24.6, "1000 K": 24.8}, "isochoric_specific_heat_at_298_K_J_per_g_K": 0.313, "mean_on_site_force_constant_N_per_m": {"Sn": 85, "S": 91}, "rms_displacement_along_one_axis_at_298_K_Å": {"Sn": 0.134, "S": 0.128}, "rms_displacement_along_one_axis_at_0_K_Å": {"Sn": 0.046, "S": 0.057}, "rms_displacement_by_axis_at_298_K_Å": {"Sn": {"a": 0.134, "b": 0.133, "c": 0.135}, "S": {"a": 0.126, "b": 0.132, "c": 0.125}}}, "measured": ["Measured on SnS (orthorhombic, Pnma): Debye temperature 270 K (80 K).", "Measured on SnS (Pnma): Debye temperature 190 K (effective lattice temperature seen by Sn, high-temperature region, 119Sn Mössbauer recoil-free fraction).", "Measured on SnS (phase not stated): Debye temperature 270 K (80 K).", "Measured on SnS (Pnma): heat capacity 49.3 J/(mol K) (298 K).", "Measured on SnS (Pnma): heat capacity 49.25 J/(mol K) (298 K).", "Measured on SnS (B29, Pnma): heat capacity 49.3 J/(mol K) (298.15 K).", "Measured on SnS (orthorhombic, Pnma): standard entropy 77 J/(mol K) (298 K).", "Measured on SnS (Pnma): standard entropy 77 J/(mol K) (298.15 K, evaluated compilation)."], "structure": {"cell": {"a": 5.95, "b": 6.033, "c": 11.292}, "sites": [["Sn", "4a", 0.2139, 0.0031, 0.0282], ["Sn", "4a", 0.2376, 0.4336, 0.7246], ["S", "4a", 0.146, 0.405, 0.9539], ["S", "4a", 0.163, 0.1452, 0.2512]], "relaxed_in": "r²SCAN+rVV10", "starting_structure": "a calculated one from the Alexandria database"}, "ground_state": {"method": "r²SCAN+rVV10", "program": "dft", "energy_above_hull_meV_per_atom": 24, "magnetic_order": "none"}, "notes_on_the_results": {"notes": ["The zone's boundary is listed only where a wave doubles the cell. The softest mode there has 80% of its kinetic energy on Sn and 20% on S.", "The remaining notes are on the crystal's structure and ground state.", "The crystal lies 24 meV per atom above another structure of this formula, a measured one (COD 8104281) in space group Pnma."]}, "run_times": {"this_property": ["r²SCAN+rVV10 single point (16 atoms, 64 k-points): 60 s on 4 vCPUs (Intel Xeon).", "r²SCAN+rVV10 single point, 108 runs: from 7 s (16 atoms, 64 k-points) to 63 s (32 atoms, 32 k-points) on 16 vCPUs, summing to 43 min.", "r²SCAN DFPT permittivity and Born charges with their ground state (16 atoms, 48 k-points, 256-point k-mesh for the density and further k-points of its own for the field's response): 2.9 min on 16 vCPUs (Intel Xeon).", "phonopy, phonon spectrum and thermal properties from given force constants (16 atoms): 3 s on 4 vCPUs (AMD EPYC).", "phonopy, phonon density of states from given force constants (16 atoms): 2 s on 4 vCPUs (AMD EPYC).", "phonopy, phonon dispersion from given force constants (16 atoms): 2 s on 4 vCPUs (AMD EPYC).", "Together these used 12 vCPU-hours."]}}